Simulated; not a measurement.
{"formula": "AuCrS2", "space_group": "R-3m", "property": "magnetic ground state among collinear orders", "method": {"name": "r²SCAN", "program": "dft", "known_error": "On insulators without a U in our tests, it told rightly whether a magnet has a net moment or is an antiferromagnet in 124 of 135, missed measured ordered moments by 0.4 μB on average, and gave an order to 9 of 22 that really have none."}, "notes": ["The moments are spins alone, and a site's is that within a sphere whose radius is about 0.4 of its atom's shortest bond.", "The values with spin–orbit coupling rest on a further run, with no atom moved and the spins started along c. All the others leave it out.", "With spin–orbit coupling a gap in r²SCAN is usually too narrow, so it needn't be nearer the real one than the gap without."], "caution": "Some of these results are doubtful; see the notes after them.", "values": {"magnetic_order": "antiferromagnetic", "kind_of_order_is_decided_in_this_method": true, "net_moment_μB_per_formula_unit": 0.0, "site_moments_μB": {"Cr": [2.74, -2.74], "S": [0.06, -0.06]}, "with_spin_orbit": {"sizes_of_spin_moments_μB": {"Cr": 2.74}}, "without_it_on_the_same_k_points": {"sizes_of_spin_moments_μB": {"Cr": 2.74}}, "list_of_orders": [{"order": "the ground state's order (spins opposed in none of the Cr–Cr pairs at 3.54 Å, none at 6.13 Å and all at 7.40 Å)", "energy_meV_per_magnetic_atom": -5.4}, {"order": "spins opposed in none of the Cr–Cr pairs at 3.54 Å, none at 6.13 Å and half at 7.40 Å", "energy_meV_per_magnetic_atom": -2.8}, {"order": "parallel spins", "energy_meV_per_magnetic_atom": 0}, {"order": "spins opposed in 1/3 of the Cr–Cr pairs at 3.54 Å, 2/3 at 6.13 Å and 1/6 at 7.40 Å", "energy_meV_per_magnetic_atom": 4.3}]}, "structure": {"cell": {"a": 3.539, "c": 21.336}, "sites": [["Au", "3a", 0, 0, 0], ["Cr", "3b", 0, 0, 0.5], ["S", "6c", 0, 0, 0.1077]], "relaxed_in": "r²SCAN", "starting_structure": "a measured one from the Crystallography Open Database"}, "measured": ["The measured magnetic order is antiferromagnetic, in double stripes within the Cr layers, at low temperature (quoted by Ushakov et al., arXiv:1210.1337, 2012).", "A real order can be non-collinear, or repeat over a longer distance than any of the few arrangements that are calculated."], "ground_state": {"method": "r²SCAN", "program": "dft", "energy_above_hull_meV_per_atom": 0}, "notes_on_the_results": {"notes": ["By their coarse meshes of k-points, the list's energies can be several meV off.", "Spins are parallel out to 7.08 Å, and opposed in all of the Cr–Cr pairs at 7.40 Å and in all at 8.20 Å. The spins form alternating (001) layers, 7.1 Å apart.", "This is the lowest state found from eight collinear starts. The list's distances and energies, per Cr, are from rougher runs with fewer k-points, on the structure relaxed from parallel spins. With the full k-points, and relaxed only where that promised a gain, this state lies 5.4 meV per Cr below parallel spins. The list leaves out further states, from +16.0 up.", "Without a U, the gap in r²SCAN of a compound with moments on an open d shell can be several times too narrow."]}}